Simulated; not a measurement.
{"material": "amorphous Sb₃₃Te₆₇", "family": "selector and phase-change alloys", "design": {"base": "Te", "second": "Sb", "second_percent": 33, "third": null, "third_percent": 0, "fourth": null, "fourth_percent": 0}, "nominal_atomic_percent": {"Sb": 33.0, "Te": 67.0}, "method": "One cell of this glass, which learned potentials quenched from the melt and DFT then relaxed. One cell's values scatter about the glass's. The melts were cooled under a load, which was chosen to bring six trial glasses near their measured densities. So fast a quench leaves more disorder than a real glass has, and the composition may really crystallise or unmix. The cells were relaxed in r²SCAN+rVV10 at one k-point, without spin, first by VASP and then more tightly by our DFT code, which moved this cell's atoms by up to 0.91 Å. The density, the neighbours, the spectrum and HSE06's levels are our DFT code's, of the cells as it left them. The moduli, the formation energy and any dielectric constant are VASP's, of the cells as VASP had left them. A cell counts as relaxed if no force is over 0.15 eV/Å. A learned potential proposes how the ions follow a strain or a field, and directions in which it slides are pinned. That can leave one cell's modulus a fifth too high. The moduli are Voigt's averages, an upper bound. Neighbours are counted within 0.4 Å of the sum of their covalent radii but not across four-membered rings, and their means are over the atoms. The mean bond length averages each kind of bond's median. The formation energy is from the elements' crystals and molecules, whose runs had their own cutoff and k-meshes, with no correction. The electrons' responses are plain r²SCAN's. The spectrum is our DFT code's, of independent electrons on a 2×2×2 mesh, with the empty bands raised by HSE06's shift. Tauc's line is fitted where α is 100,000 to 400,000 per cm. The index is at 1550 nm, from that spectrum alone. The index leaves out the defects' absorption, below the Tauc gap or under 0.25 eV in r²SCAN. A nearly gapless cell's index can be a fifth from the others'. In plain r²SCAN this cell's gap is 0.57 eV at Γ, but 0.37 eV on the spectrum's mesh, so a gap at Γ overstates its band gap.", "check_against_measurements": {"summary": "Against measurements on chalcogenide films and glasses, this method's mean error, and its root-mean-square error in a change, were: density 3% low and 4% (32 cases, and 1 with no value); Young's modulus 14% low and 20% (32 cases); index 7% high and 11% (18 cases); dielectric constant κ 4% high and 24% (8 cases, and 2 with no value); Tauc gap 22% low and 29% (27 cases). Over amorphous materials of all sorts, they were 1% high and 2% for 50 bond lengths, and 1% high and 13% for 53 coordination numbers. Between like materials the Tauc gap did no better than predicting no change. There were too few cases to judge dielectric constant κ. No formation energy or thermal conductivity was compared. The check didn't have our DFT code's relaxation, spectra and levels, so the errors with those are untested.", "properties": {"density": {"bar": "met", "least_change_taken_as_resolved": "10%"}, "Young's modulus": {"bar": "missed, with an error in a change of 20%, against a bar of 13% and 44% for predicting no change", "least_change_taken_as_resolved": "22%"}, "refractive index": {"bar": "missed, with an error in a change of 11%, against a bar of 3.5% and 22% for predicting no change", "least_change_taken_as_resolved": "13%"}, "mean bond length": {"bar": "missed, with an error in a change of 2.7% among films, against a bar of 2% and 22% for predicting no change", "least_change_taken_as_resolved": "4%"}, "mean coordination number": {"bar": "missed, with an error in a change of 13% (15% among films), against a bar of 10% and 69% for predicting no change", "least_change_taken_as_resolved": "17%"}}, "failed": {"Tauc gap, between like materials": "an error in a change of 29%, against a bar of 9% and 24% for predicting no change"}}, "atoms_in_the_cell": {"Sb": 32, "Te": 65}, "density_g_per_cm3": 5.869, "youngs_modulus_gpa": null, "mean_coordination": 2.577, "mean_bond_length_angstrom": 2.878, "formation_energy_ev_per_atom": 0.029, "refractive_index": 5.136, "tauc_gap_ev": 0.644, "bulk_modulus_gpa": null, "shear_modulus_gpa": null, "hse06_gap_between_levels_at_gamma_ev": 0.817, "failures": ["It gave no response to a field. As VASP had left it, its gap in r²SCAN is under 0.25 eV, which is too narrow for a finite field."], "structure_from_the_learned_potential": {"cubic_cell_side_angstrom": 14.829, "positions_angstrom": {"Sb": [[6.842, 3.864, 14.385], [11.031, 11.171, 1.36], [11.609, 4.09, 5.207], [2.118, 8.837, 3.255], [3.563, 0.109, 8.912], [12.31, 9.263, 12.789], [9.164, 11.408, 5.411], [12.428, 14.27, 12.718], [8.53, 2.933, 8.076], [3.616, 11.299, 0.649], [5.12, 8.781, 6.645], [1.435, 13.285, 12.879], [13.96, 10.015, 9.161], [5.37, 3.298, 3.314], [7.032, 0.427, 11.741], [11.075, 1.04, 1.374], [12.466, 2.029, 8.932], [0.912, 6.328, 6.69], [8.293, 10.252, 8.862], [14.371, 6.204, 9.837], [4.446, 11.174, 10.372], [7.114, 4.8, 6.222], [6.957, 10.292, 2.056], [9.757, 6.849, 14.317], [2.767, 2.673, 5.119], [8.323, 6.249, 2.627], [1.361, 1.954, 9.801], [10.528, 4.199, 11.35], [5.294, 7.005, 10.299], [3.932, 1.395, 13.998], [0.941, 5.004, 0.059], [13.727, 1.328, 4.407]], "Te": [[13.134, 5.834, 14.096], [0.879, 9.175, 6.385], [3.404, 14.644, 5.748], [8.933, 12.545, 2.795], [8.145, 3.455, 2.41], [3.291, 5.219, 8.795], [11.486, 9.842, 5.115], [11.462, 0.368, 6.757], [10.377, 1.342, 10.754], [3.348, 8.775, 9.18], [4.359, 14.318, 11.753], [5.093, 12.061, 3.299], [5.522, 3.393, 11.718], [7.035, 9.309, 11.24], [12.508, 11.832, 7.399], [0.915, 11.104, 2.02], [13.932, 12.254, 14.113], [0.504, 2.923, 6.943], [6.204, 0.501, 5.578], [6.913, 14.474, 8.73], [6.958, 6.951, 14.183], [12.373, 7.756, 8.477], [6.957, 0.901, 14.683], [5.83, 0.536, 2.736], [9.178, 12.964, 9.366], [12.031, 4.062, 2.357], [7.527, 9.152, 4.786], [14.228, 14.758, 9.908], [7.785, 12.489, 12.165], [5.985, 11.33, 7.627], [0.332, 14.477, 6.183], [2.502, 14.152, 0.599], [3.84, 7.271, 12.873], [9.645, 6.138, 5.208], [10.472, 7.355, 11.589], [10.656, 8.675, 2.707], [2.305, 4.946, 12.378], [2.187, 12.474, 9.056], [2.592, 5.718, 4.511], [4.516, 8.554, 1.573], [4.764, 3.27, 7.513], [14.681, 4.773, 3.263], [3.3, 10.73, 5.138], [2.579, 10.645, 12.75], [13.162, 1.643, 14.388], [6.325, 12.311, 14.671], [14.268, 12.024, 5.244], [13.471, 8.046, 1.144], [9.621, 1.843, 5.29], [12.557, 14.054, 2.946], [13.464, 4.047, 11.542], [1.317, 1.94, 12.819], [1.354, 7.801, 0.378], [7.239, 7.073, 7.933], [10.157, 13.824, 14.416], [1.12, 2.001, 2.683], [10.715, 4.69, 8.24], [4.04, 4.003, 0.935], [13.395, 6.655, 5.035], [5.738, 6.46, 3.79], [11.828, 11.195, 10.75], [0.109, 8.239, 11.642], [7.655, 4.607, 10.433], [9.585, 9.965, 14.108], [9.791, 3.782, 14.096]]}}, "structure_relaxed_by_dft": {"cubic_cell_side_angstrom": 15.109, "positions_angstrom": {"Sb": [[7.231, 3.992, 14.525], [11.311, 11.553, 1.499], [12.004, 4.501, 5.201], [2.107, 9.054, 3.697], [3.63, 15.029, 9.092], [13.442, 10.106, 13.506], [9.278, 11.693, 5.403], [12.484, 14.72, 12.881], [8.732, 3.123, 7.775], [3.198, 11.656, 0.92], [5.443, 8.851, 7.001], [1.331, 13.396, 13.069], [14.157, 10.214, 9.229], [5.421, 3.326, 3.209], [7.048, 0.082, 11.764], [11.332, 1.158, 1.379], [12.642, 1.952, 9.18], [0.698, 6.593, 6.695], [8.524, 10.32, 9.313], [14.234, 6.026, 9.633], [4.267, 11.285, 10.592], [7.37, 5.101, 6.096], [6.898, 10.624, 2.069], [10.043, 6.994, 14.449], [2.918, 2.812, 5.377], [8.249, 6.777, 2.377], [1.463, 1.88, 9.932], [10.485, 4.395, 11.441], [5.404, 6.745, 10.56], [4.195, 1.455, 14.176], [0.642, 5.185, 15.049], [14.032, 1.373, 4.58]], "Te": [[13.304, 6.323, 14.154], [0.998, 9.398, 6.496], [3.455, 15.0, 5.923], [9.025, 12.816, 2.76], [8.142, 3.95, 2.256], [3.56, 5.18, 9.046], [11.633, 10.119, 5.162], [11.497, 0.291, 7.067], [10.675, 1.266, 11.119], [3.563, 8.786, 9.368], [4.352, 14.282, 12.034], [5.014, 12.396, 3.349], [5.306, 2.382, 11.366], [7.185, 9.758, 11.771], [12.659, 12.073, 7.607], [0.844, 11.303, 2.462], [14.132, 12.653, 14.665], [0.655, 2.971, 7.053], [6.194, 0.662, 5.744], [7.42, 14.47, 9.025], [7.217, 7.341, 14.752], [12.518, 8.003, 8.552], [7.122, 1.126, 14.936], [6.32, 0.674, 2.908], [9.603, 12.92, 9.904], [12.504, 4.03, 2.406], [7.642, 9.489, 4.833], [14.532, 15.052, 10.094], [7.939, 12.288, 12.827], [6.285, 11.42, 7.978], [0.312, 14.671, 6.271], [2.337, 14.381, 0.493], [4.061, 6.386, 13.156], [9.883, 6.377, 5.139], [10.34, 7.312, 11.694], [10.896, 9.028, 2.684], [1.694, 5.313, 12.227], [2.161, 12.628, 9.132], [2.722, 5.869, 4.854], [4.557, 8.699, 1.719], [5.037, 3.346, 7.556], [0.076, 4.716, 3.211], [3.568, 10.911, 5.305], [2.34, 10.745, 12.96], [13.481, 1.582, 14.724], [6.1, 12.443, 14.892], [14.285, 12.327, 5.342], [13.854, 8.455, 1.088], [10.002, 2.011, 5.47], [12.614, 14.457, 3.133], [13.364, 4.263, 11.852], [1.57, 2.152, 12.9], [1.404, 7.844, 0.453], [7.481, 7.038, 8.171], [10.296, 14.22, 14.632], [1.135, 1.991, 2.855], [10.861, 4.802, 8.436], [3.986, 3.866, 0.866], [13.718, 6.952, 4.803], [5.649, 6.816, 3.603], [12.461, 11.524, 11.076], [0.447, 7.865, 11.245], [7.295, 4.319, 11.243], [10.677, 10.222, 14.145], [10.078, 3.985, 14.377]]}}, "structure_as_vasp_had_left_it": {"cubic_cell_side_angstrom": 15.089, "positions_angstrom": {"Sb": [[7.182, 3.839, 14.55], [11.349, 11.279, 1.7], [11.863, 4.319, 5.313], [2.1, 9.064, 3.54], [3.615, 0.082, 9.19], [12.808, 9.542, 13.151], [9.208, 11.677, 5.54], [12.429, 14.409, 12.849], [8.601, 3.11, 7.996], [3.326, 11.631, 0.788], [5.348, 8.944, 6.806], [1.192, 13.305, 13.048], [14.118, 10.193, 9.341], [5.431, 3.397, 3.199], [6.992, 0.187, 11.819], [11.349, 1.016, 1.274], [12.53, 1.838, 9.051], [0.675, 6.705, 6.726], [8.486, 10.353, 9.13], [14.684, 6.207, 9.981], [4.346, 11.393, 10.574], [7.236, 5.059, 6.178], [6.964, 10.614, 2.042], [10.134, 7.014, 14.628], [2.864, 2.898, 5.441], [8.294, 6.733, 2.369], [1.336, 1.92, 9.991], [10.605, 4.297, 11.503], [5.327, 7.123, 10.498], [3.974, 1.354, 14.346], [1.039, 5.065, 14.973], [14.071, 1.335, 4.346]], "Te": [[13.534, 5.84, 14.085], [0.938, 9.541, 6.435], [3.514, 0.003, 6.036], [9.105, 12.738, 2.88], [8.184, 3.885, 2.18], [3.442, 5.411, 9.064], [11.61, 10.136, 5.416], [11.395, 0.161, 6.926], [10.583, 1.335, 11.061], [3.45, 8.951, 9.321], [4.298, 14.414, 12.102], [5.074, 12.398, 3.292], [5.504, 2.664, 11.479], [7.245, 9.661, 11.621], [12.653, 12.21, 7.616], [0.852, 11.276, 2.252], [13.965, 12.24, 14.304], [0.535, 3.013, 7.043], [6.206, 0.953, 5.8], [7.151, 14.538, 9.037], [7.305, 7.163, 14.668], [12.767, 7.806, 8.518], [6.995, 0.97, 15.027], [6.219, 0.697, 2.94], [9.415, 13.01, 9.717], [12.661, 3.769, 2.527], [7.619, 9.442, 4.848], [14.448, 14.992, 10.082], [7.902, 12.343, 12.545], [6.166, 11.467, 7.902], [0.364, 14.714, 6.235], [2.209, 14.344, 0.56], [4.036, 7.29, 13.102], [9.807, 6.241, 5.117], [10.787, 7.404, 11.916], [10.909, 8.846, 3.01], [2.364, 5.136, 12.416], [2.222, 12.709, 9.153], [2.702, 5.946, 4.875], [4.551, 8.722, 1.703], [4.902, 3.506, 7.639], [0.133, 4.843, 3.257], [3.479, 10.96, 5.224], [2.448, 10.785, 12.957], [13.499, 1.376, 14.557], [6.225, 12.389, 14.816], [14.308, 12.36, 5.348], [13.73, 8.113, 0.905], [9.927, 2.052, 5.442], [12.884, 14.303, 2.884], [13.575, 4.07, 11.622], [1.394, 2.084, 12.959], [1.372, 7.867, 0.439], [7.37, 7.141, 8.095], [10.201, 14.116, 14.623], [1.297, 2.03, 2.822], [10.818, 4.757, 8.414], [4.17, 4.026, 0.766], [13.747, 6.885, 4.746], [5.703, 6.757, 3.645], [11.999, 11.262, 10.926], [0.199, 8.379, 11.651], [7.5, 4.433, 10.666], [10.154, 10.136, 14.515], [10.113, 3.847, 14.356]]}}, "notes_on_the_results": {"why_null": "Values of youngs_modulus_gpa, bulk_modulus_gpa and shear_modulus_gpa that aren't known to be sound are left out."}, "run_times": ["melt and quench on a learned NEP in LAMMPS, and an anneal on PET-MAD-S 1.6, 6 runs (97 to 103 atoms): 1,154 to 1,511 s each on 4 vCPUs (AMD EPYC).", "r²SCAN+rVV10 relaxation in our DFT code, 6 runs (97 to 103 atoms): 66 to 290 s each on 8 vCPUs (AMD EPYC, Intel Xeon).", "r²SCAN optical spectrum and HSE06 levels in our DFT code, 6 runs (97 to 103 atoms): 135 to 434 s each on 16 vCPUs (AMD EPYC, Intel Xeon)."]}